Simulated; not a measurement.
{"formula": "YSc5As6", "space_group": "C2/m", "property": "optical response and colour of a metal", "method": {"name": "r²SCAN", "program": "dft", "known_error": "In our tests on 21 metals, its reflectance near 633 nm missed the measured one by 4 percentage points in the median, but by 19 to 28 in copper, TiN and AuAl₂, and in an earlier test by 38 in VN."}, "notes": ["The spectrum is that of independent particles, without local fields or spin–orbit coupling. The free electrons' damping isn't calculated, but taken as 0.1 eV. The transitions between bands are smeared by 0.1 eV, and their lifetimes, which would smooth peaks and dips, are left out.", "A reflectance is a flat surface's at normal incidence, and the colour is that of its mirror reflection in daylight. They and ε are means over polarisations. The film is free-standing and has that mean ε, and the sunlight is AM1.5G. The sphere is far smaller than the wavelength, and a value for a range is a mean over photon energy.", "The lowest plasmon is taken as the first energy at which ε₁ rises through zero with an ε₂ under 2, or under 5 if that zero is sharp. The strongest peak of energy loss can lie far higher. Over 8 eV ε₁ often grazes zero, so the plasmon can be many eV wide, and another zero could have counted. Its energy hasn't been tested against measurement."], "structure": {"cell": {"a": 6.785, "b": 11.75, "c": 6.78, "beta": 109.51}, "sites": [["Y", "2a", 0, 0, 0], ["Sc", "2d", 0, 0.5, 0.5], ["Sc", "4g", 0, 0.3328, 0], ["Sc", "4h", 0, 0.1647, 0.5], ["As", "4i", 0.2571, 0, 0.7456], ["As", "8j", 0.2438, 0.3291, 0.7444]], "relaxed_in": "r²SCAN", "starting_structure": "a calculated one from the Alexandria database"}, "values": {"unscreened_plasma_energy_of_free_electrons_eV": 2.45, "polarisation_of_plasmon_and_onset": "none, as they are those of the mean ε", "lowest_plasmon_eV": 17.05, "interband_onset_eV": null, "reflectance_percent": {"450 nm": 40, "550 nm": 41, "633 nm": 42, "650 nm": 42}, "permittivity_at_633_nm": {"ε1": 8.7, "ε2": 14}, "interband_ε2": {"0.5 eV": 3.0, "0.75 eV": 0.51, "1 eV": 3.1, "1.25 eV": 16, "1.5 eV": 16, "2 eV": 14, "3 eV": 12, "5 eV": 7.8}, "colour_CIELAB": {"L*": 70, "a*": 0, "b*": 1, "C*": 1}, "sunlight_absorbed_by_an_opaque_piece_percent": 58, "daylight_through_a_10_nm_film_percent": 32, "width_of_hyperbolic_range_eV": 0.0, "absorption_of_a_small_sphere_in_water_um2_per_um3": {"400 to 700 nm": 12, "700 to 1350 nm": 3.7}, "mean_interband_ε2_from_800_to_2500_nm": 7.5}, "ground_state": {"method": "r²SCAN", "program": "dft", "energy_above_hull_meV_per_atom": 15, "magnetic_order": "none"}, "notes_on_the_results": {"notes": ["The mean ε₁ first rises through zero at 0.61 eV, but with an ε₂ of 4.1 that is too damped to count as a plasmon. With such a loss a zero counts only if its width is under a fifth of its energy, and this one's width is 0.12 eV, which depends on the assumed damping. The lowest zero that is sharp, or has little loss, is the plasmon at 17.05 eV.", "Up to 8 eV, the mean ε₂ of the transitions between bands has a local peak of 16 at 1.4 eV. It is already over 1 at 0.3 eV, the lowest energy that is looked at, so no onset is given. But it falls under 1 higher up. Counting only energies below 5 eV, it stays there longest from 0.66 eV, and that stretch ends at 0.93 eV. A clear window, in which it stays under 1 just above the plasmon, is looked for only where the plasmon lies under 5 eV.", "Between 0.5 and 5 eV, a small sphere of it in water absorbs with its most prominent peak at 0.57 eV, where its cross-section for each volume is 12 μm² per μm³ and ε is −2.5 + 5.0i. By 5 eV that cross-section has risen further, to 61. The sphere's plasmon needs ε₁ near −3.5 and a small ε₂.", "From 5.15 eV to 5.35 eV, ε₁ is negative for one polarisation and positive for another, and that is the widest of several such stretches. But to count as hyperbolic it has to be larger in size than ε₂ in both, and no such range is 0.05 eV wide. Within that stretch it comes nearest at 5.23 eV, where ε is −0.27 + 7.3i nearly perpendicular to the ab plane and 0.29 + 7.3i along b."]}, "run_times": {"this_property": ["r²SCAN single point with independent-particle optics (12 atoms, 294 k-points, 182 bands, k·p interpolation between the k-points): 84 s on 16 vCPUs (AMD EPYC)."]}}